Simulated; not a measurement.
{"formula": "Sr2SmCu2NbO8", "space_group": "I4/mcm", "property": "electric field gradients and quadrupole couplings", "method": {"name": "r²SCAN+U (U = 3 eV on Cu)", "program": "our DFT code", "known_error": "In our tests on 74 crystals, none a known magnet or with a U, 83 quadrupole couplings lay typically 10% from the measured ones, but small ones can be far off, and in four salts with nearly degenerate d orbitals Fe's Mössbauer splittings were mostly 1.6 to 3 times too large."}, "notes": ["The gradients are for atoms at rest. Vzz is the tensor's principal value of largest size. A coupling is the size of eQVzz/h, for the isotope's tabulated quadrupole moment Q (Stone, IAEA, INDC(NDS)-0833, 2021). A site's number counts its element's sites in the structure's order.", "The gradients are those of the magnetic state, whose order, uneven filling of the orbitals or slight distortion can give a site a gradient or an asymmetry that the structure's symmetry forbids. Where it makes a site's atoms differ, the largest is given. An NQR line leaves out the hyperfine field of that order, which would split it.", "Any hyperfine field from the 4f moments of Sm is left out.", "The remaining notes are on the crystal's structure and ground state.", "Sm is calculated as trivalent, with its 4f electrons held in the core, so their moment and levels are left out. Its PAW file is pslibrary's, regenerated with an added f projector that was set by agreement with VASP.", "Sm's empty 4f level may really lie below the conduction band, and narrow the gap.", "In our tests on ten oxides and oxychlorides of divalent Cu, the gap in r²SCAN with a U missed measured ones by 0.4 eV on average, and was from 1.0 too narrow to 0.4 too wide.", "r²SCAN+U can choose the wrong magnetic order, or give one to a crystal that really has none."], "caution": "Some of these results are doubtful; see the notes after them.", "values": {"sites": {"Sr": {"Vzz_1e21_V_per_m2": 1.39, "asymmetry": 0.3, "isotope": "87Sr", "quadrupole_coupling_size_MHz": 10.2, "highest_NQR_line_MHz": 1.69}, "Sm": {"Vzz_1e21_V_per_m2": null}, "Cu": {"Vzz_1e21_V_per_m2": -12.1, "asymmetry": 0.0, "Vzz_axis": "along c", "isotope": "63Cu", "quadrupole_coupling_size_MHz": 64.5, "highest_NQR_line_MHz": 32.2}, "Nb": {"Vzz_1e21_V_per_m2": -10.6, "asymmetry": 0.0, "isotope": "93Nb", "quadrupole_coupling_size_MHz": 81.9, "highest_NQR_line_MHz": 13.6}, "O1": {"Vzz_1e21_V_per_m2": -1.23, "asymmetry": 0.0, "isotope": "17O", "quadrupole_coupling_size_MHz": 0.76, "highest_NQR_line_MHz": 0.228}, "O2": {"Vzz_1e21_V_per_m2": -1.4, "asymmetry": 0.84, "isotope": "17O", "quadrupole_coupling_size_MHz": 0.868, "highest_NQR_line_MHz": 0.236}, "O3": {"Vzz_1e21_V_per_m2": 9.57, "asymmetry": 0.25, "isotope": "17O", "quadrupole_coupling_size_MHz": 5.92, "highest_NQR_line_MHz": 1.76}}}, "structure": {"cell": {"a": 5.478, "c": 23.345}, "sites": [["Sr", "8g", 0, 0.5, 0.0997], ["Sm", "4b", 0, 0.5, 0.25], ["Cu", "8f", 0, 0, 0.1785], ["Nb", "4c", 0, 0, 0], ["O", "8f", 0, 0, 0.0834], ["O", "8h", 0.1845, 0.6845, 0], ["O", "16l", 0.247, 0.747, 0.3142]], "relaxed_in": "r²SCAN+U (U = 3 eV on Cu)", "starting_structure": "a calculated one from the Materials Project"}, "ground_state": {"method": "r²SCAN+U", "program": "our DFT code", "energy_above_hull_meV_per_atom": 0, "magnetic_order_without_4f_moments": "antiferromagnetic"}, "notes_on_the_results": {"notes": ["In 10²¹ V/m², Vzz comes out as −6.4 (asymmetry 0.00) at Sm. That isn't given as a value, since the 4f electrons are frozen as a round shell, which leaves out their own gradient.", "By Löwdin's projections, Cu's d orbitals hold 9.32 electrons, and dxy + dx²−y² − (dxz + dyz)/2 − dz² is −0.56, with z along the axis of Vzz. These counts move charge from anions to cations, so they compare only between sites with like neighbours, and to about 0.03 electron. A positive imbalance makes Vzz more positive, but uneven p orbitals, which aren't counted, often outweigh it.", "Where the asymmetry is near 1, Vzz's sign and axis say little.", "The remaining notes are on the crystal's structure and ground state.", "The electrons with a U may settle in several states, and this is the lowest that a search found in this cell."]}, "run_times": {"this_property": ["Our DFT code, r²SCAN+U single point with electric field gradients (28 atoms, 100 k-points, spin-polarised): 53 s on 16 vCPUs (AMD EPYC).", "Our DFT code, r²SCAN+U single point (28 atoms, 100 k-points, spin-polarised): 38 s on 16 vCPUs (AMD EPYC).", "Together these used 24 vCPU-minutes."]}}